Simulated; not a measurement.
{"formula": "YPdSb", "space_group": "F-43m", "property": "point defect", "of": {"defect": "Sb vacancy"}, "method": {"name": "r²SCAN supercell at one k-point, searched from several starting structures in PBEsol, corrected for its size, and set against HSE06's band edges", "program": "VASP 6.6.1, with our DFT code for the band edges and the permittivity, and pydefect 0.10.1 for the correction"}, "notes": ["Charges from +3 to −1 were calculated, in a supercell of 48 atoms whose images lie 11.4 Å apart. There, at one mean-value k-point, away from Γ, VASP relaxed twelve defect structures with PBEsol, and then, with r²SCAN, the best at each charge that the defect held. A relaxation stops, often at its first step in the second functional, once it is predicted to gain under 4 meV more in the first or 8 meV in the second, and that gain is counted. One that runs out of steps may have up to 50 meV left. The size correction (after Kumagai and Oba) uses a static permittivity of 18.0.", "This method has missed carriers that trap themselves on low-spin Co in its oxides, so it may miss one on Pd here, and a level near a band edge may in truth be deeper."], "caution": "Some of these results are doubtful; see the notes after them.", "values": {"host_band_gap_eV": 0.43, "stable_charges": [1, 0], "transition_levels": [{"charges": "+1/0", "above_valence_band_eV": 0.21, "below_conduction_band_eV": 0.23}], "formation_energy_with_fermi_level_at_valence_band_top_eV": {"+2": 3.17, "+1": 2.54, "0": 2.75}, "formation_energy_with_fermi_level_in_mid_gap_eV": 2.75, "growth_for_these_energies": {"favours_the_defect": "most", "chemical_potentials_from_elements_at_0_K_eV": {"Sb": -1.87}, "in_equilibrium_with": ["solid YSb from the Materials Project", "solid Y₃Pd₄ from the Materials Project"]}, "opposite_growth": {"chemical_potentials_from_elements_at_0_K_eV": {"Sb": -0.05}, "in_equilibrium_with": ["solid YSb from the Materials Project", "solid PdSb₂ from the Materials Project"], "adds_to_formation_energy_eV": 1.82}, "unpaired_electrons": {"+1": 0, "0": 1}}, "structure": {"cell": {"a": 6.575}, "sites": [["Y", "4a", 0, 0, 0], ["Pd", "4c", 0.25, 0.25, 0.25], ["Sb", "4b", 0.5, 0.5, 0.5]], "relaxed_in": "r²SCAN", "starting_structure": "a calculated one from the Materials Project"}, "ground_state": {"method": "r²SCAN", "program": "our DFT code", "energy_above_hull_meV_per_atom": 0, "magnetic_order": "none"}, "notes_on_the_results": {"notes": ["Aligned by the mean electrostatic potential, HSE06's valence-band top lies 0.12 eV below r²SCAN's, and its conduction-band bottom 0.01 eV above r²SCAN's, whose gap is 0.30 eV with the supercell's settings. These values leave out spin–orbit coupling, which narrows the ground state's gap by 0.08 eV. Unless it is said below, a deep level stays put while those edges move, so its depth changes by that edge's shift.", "At a charge of 0 the electron has a wide orbital made of the band's own states, so that electron's energy is counted from the conduction-band bottom, and moves with it from r²SCAN to HSE06.", "At a charge of +1, its 4 nearest Pd (at first 2.85 Å away) move about 0.15 Å outwards, and its 6 nearest Y (at first 3.29 Å away) move by under 0.05 Å on average. At a charge of 0, with one unpaired electron and 59% of the atoms' spin on six Y and one Pd, its 4 nearest Pd (at first 2.85 Å away) move about 0.15 Å outwards, and its 6 nearest Y (at first 3.29 Å away) move about 0.05 Å inwards.", "The following capture's numbers are only for information, and aren't settled, since a carrier has a wide orbital, which so small a cell confines. At a charge of +1 the defect can capture an electron from the conduction-band bottom, which frees 0.22 eV. The atoms then move, by 0.8 amu^½ Å in mass-weighted distance, and give 0.05 eV to phonons, so the emission peaks at 0.18 eV. They relax too little within the cell for the phonons' energy to be told from noise, but by a classical estimate the band is 0.12 eV wide at half its height at 300 K. As it came, that energy is 16 meV, for a Huang–Rhys factor of 2.9, which is only for information. The two states' parabolas cross 0.17 eV up, which is the classical barrier to capture without light. Any error in HSE06's gap passes into these energies.", "These further numbers aren't settled. A state at a charge of −1 isn't counted, since a carrier is too loosely held for this method to be trusted on its energy. If it is counted, then by r²SCAN's own states, at +3, +2, +1, 0 and −1, (0/−1) lies 0.04 eV below the conduction-band bottom. A carrier in a wide orbital is counted from its band edge there, and moves with it from r²SCAN to HSE06. The energy of so spread an electron depends on the cell. At its one k-point, the perfect crystal's lowest empty level lies 0.01 eV above the conduction-band bottom.", "With the Fermi level at the valence-band top, the formation energy is 4.08 eV at a charge of +3. By these runs that charge is never stable, and in a larger cell the defect may not keep it.", "At a charge of +2, where it isn't stable, the last carriers may be the band's own, which only so small a cell holds near the defect.", "The remaining notes are on the crystal's structure and ground state.", "Without spin–orbit coupling, a narrow gap in r²SCAN of a compound of Sb, Te, Hg or Tl can be too wide as well as too narrow."], "on_the_method": {"known_error": "This sort of defect wasn't checked systematically, but donors' levels deeper than 0.1 eV were 0.4 eV from measured ones on average, and anion vacancies' 0.6 eV; formation energies were 0.5 eV off for Schottky and Frenkel pairs, nearly all in halides, and a like calculation of neutral oxygen vacancies was 0.8 eV off."}}, "run_times": {"this_property": ["Our DFT code, r²SCAN single point (3 atoms, 5×5×5 k-mesh): 2 s on 4 vCPUs (AMD EPYC 9R45).", "Our DFT code, HSE06 single point with band energies (3 atoms, 6×6×6 k-mesh, bands at 1 k-point): 12 s on 16 vCPUs (AMD EPYC).", "Our DFT code, r²SCAN single point with band energies (3 atoms, 7×7×7 k-mesh, bands at 4 k-points): 3 s on 4 vCPUs (AMD EPYC).", "Our DFT code, r²SCAN DFPT Γ-point phonons, permittivity and Born charges with their ground state (3 atoms, 7×7×7 k-mesh, further k-points of its own for the field's response): 26 s on 4 vCPUs (AMD EPYC).", "pydefect, finite-size charge corrections, 16 runs: 2 to 3 s each on 4 vCPUs, summing to 33 s.", "Its runs, timed or not, include those on the perfect crystal, and any on an element, but not those behind its hull of competing phases."]}}